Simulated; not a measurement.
{"material": "amorphous SiO₂/largely crystalline HfO₂ with an oxide layer of 50% Gd and 50% Ge", "family": "dipole layers between amorphous silica and largely crystalline hafnia", "design": {"dopant": "Ge", "codopant": "Gd", "share": 50}, "added_cations_1e14_per_cm2": {"Gd": 3.63, "Ge": 3.63}, "method": "Learned potentials made this structure. NEP89 quenched the two films, and PET-MAD relaxed them, and then, with every mass set to 25 u, melted the middle of the stack at 5000 K, held it at 3200 K for 4.5 ps, cooled it to 1400 K in 9 ps and then to 100 K, and relaxed it. r²SCAN in VASP at 420 eV (PAW, Γ point, dipole correction) then relaxed it for up to 12 steps, towards 0.12 eV/Å. Atoms tagged 0 stayed where the potentials put them, and those tagged 2 moved as one body. A threshold shift is the vacuum step of a blank, which is the same stack with a layer of HfO₂, less this stack's. The learned potential is poor for open 4f shells, so it melted Y in place of Gd, and only the DFT relaxation tells the two apart. There Gd is trivalent, with its 4f electrons held in the core, so their levels are left out of the gap. Our DFT code has no PAW file of Eu, Gd or Yb with 4f in the core, so VASP calculated these cells. The undoped ones are our DFT code's.", "check_against_measurements": "This method missed its check: for six elements, differences between mean shifts were 0.32 V off, where 0.25 was allowed and predicting no change gives 0.44. That supports a large change's direction, and not its size. The other quantities are unchecked. Measured with Gd alone, in other stacks: about −0.35 V from a cap of unknown dose, though +0.11 V without the gate's silicon overlayer (Caraveo-Frescas et al., Applied Physics Letters, 2012). No measured shift was compared for Ge.", "limits": "There is no silicon channel, gate metal or fixed charge, and the layer was put at the interface by hand. The potentials have no explicit long-range electrostatics. PET-MAD's energies favour large dipoles more than r²SCAN's do, so it probably exaggerates differences between layers. The slab's free faces can set its gap. The melt's height is fixed by an assumed volume for each oxide, which the added thickness mostly repeats.", "note": "This is one small glass. Its step scatters from glass to glass by 0.6 to 1.2 V, depending on the layer, so only the mean of many is a prediction. A state's shares are of its weight inside VASP's PAW spheres, and another division would give other shares.", "zero_of_the_shifts": "The blank only adds HfO₂ to HfO₂, which should shift nothing, yet its vacuum step lies 0.26 ± 0.05 V from that of the stack with no layer, for an unknown cause. So the zero of these shifts is unsure by about that much, and those from the blank were mostly more negative than the measured ones.", "threshold_shift_of_all_cells_V": {"mean": -0.28, "standard_error": 0.069, "cells": 125, "mean_from_the_stack_with_no_layer": -0.024}, "r2SCAN": {"vacuum_step_hafnia_less_silica_eV": -0.919, "slab_gap_eV": 3.946, "highest_filled_state_shares": {"Si": 0.0, "O": 0.94, "Hf": 0.06, "Gd": 0.0, "Ge": 0.0}, "lowest_empty_state_shares": {"Si": 0.03, "O": 0.37, "Hf": 0.36, "Gd": 0.07, "Ge": 0.17}, "threshold_shift_V": -0.477, "largest_force_left_eV_per_angstrom": 0.169, "dopants": {"Gd": {"effective_coordination_number": 4.5, "oxygen_bond_angstrom": 2.228, "share_of_its_oxygens_on_Si": 0.47, "share_of_its_oxygens_on_Hf": 0.35}, "Ge": {"effective_coordination_number": 3.92, "oxygen_bond_angstrom": 1.749, "share_of_its_oxygens_on_Si": 0.56, "share_of_its_oxygens_on_Hf": 0.25}}, "Si_O_Si_bridges": 40, "oxygens_on_one_Si": 16, "O_O_bonds": 0}, "structure_from_the_learned_potentials": {"cell_angstrom": [10.5, 10.5, 29.0], "elements": "Si O O Si O O O O O O O O O O Si O O O O Si O Si O Si O O O Si O O Si O Si Si O O O O O Si O O Si Si Si Si Si O O O O O O Si Si O O O Si Si Si Si O O O O O O Si Si O O O O Hf O O Hf Hf O O Hf O O O O O Hf Hf O O Hf Hf O O Hf O O O O O Hf O O O Hf Hf Hf O O Hf O O O Hf O O O O O O O O Hf O Hf Hf Hf Hf O O O O O O O O Hf Hf Hf Hf O O O O O O O Gd O O O O Gd O Ge Ge Gd O Ge Ge Gd O O O O", "tags": "1001111100110100100000001010110110011001000101000001100100111100111110012212212222211111122211212111212122211212122211221122112121112212122211111111111111111111111111", "positions_angstrom": [[4.98, 4.965, 9.653], [6.033, 1.217, 6.209], [3.886, 8.082, 8.525], [4.808, 5.747, 14.915], [0.658, 0.876, 11.79], [2.172, 5.491, 11.362], [10.368, 0.902, 9.326], [4.457, 6.305, 10.437], [4.447, 2.524, 7.935], [1.002, 2.716, 5.172], [3.295, 3.051, 12.02], [9.615, 8.424, 12.082], [8.086, 0.843, 7.895], [1.841, 7.531, 9.81], [3.244, 1.565, 8.465], [6.092, 9.52, 7.741], [3.576, 4.082, 9.692], [9.304, 9.105, 7.944], [6.905, 5.936, 5.937], [1.547, 9.244, 5.776], [5.449, 5.414, 8.188], [9.769, 4.477, 8.405], [0.288, 3.91, 7.304], [2.596, 6.413, 5.899], [7.795, 10.44, 12.653], [10.462, 9.365, 5.497], [8.361, 9.865, 10.167], [6.982, 0.121, 6.911], [1.422, 4.908, 15.383], [6.261, 4.269, 10.313], [2.14, 1.703, 5.787], [1.024, 3.232, 10.647], [1.858, 6.11, 14.472], [4.805, 9.402, 8.712], [7.857, 9.764, 5.843], [8.735, 3.491, 9.238], [3.234, 8.086, 11.825], [8.753, 5.523, 7.714], [1.642, 5.239, 5.301], [3.756, 1.655, 12.73], [5.622, 3.816, 6.036], [9.032, 7.354, 5.88], [8.516, 5.862, 6.15], [8.266, 9.235, 11.643], [4.952, 2.414, 6.385], [0.921, 1.595, 10.376], [9.152, 8.893, 6.308], [4.192, 6.049, 5.879], [2.104, 0.169, 5.235], [2.278, 7.878, 5.194], [9.487, 4.816, 5.289], [2.482, 1.471, 9.879], [7.182, 7.991, 11.769], [5.515, 5.344, 6.552], [2.284, 7.912, 8.276], [5.078, 9.451, 10.345], [2.138, 6.531, 7.454], [2.01, 1.713, 7.423], [9.085, 10.471, 8.86], [2.984, 6.848, 10.832], [2.503, 3.916, 10.906], [7.832, 3.811, 10.592], [3.814, 0.082, 8.303], [1.738, 9.137, 7.379], [0.085, 5.402, 9.422], [7.616, 8.304, 14.589], [7.65, 2.334, 11.279], [3.475, 0.218, 12.0], [4.288, 9.334, 11.792], [0.465, 4.179, 5.714], [3.65, 2.209, 5.437], [3.748, 4.679, 18.384], [7.315, 10.203, 23.762], [2.067, 3.192, 23.779], [7.315, 8.352, 19.722], [2.067, 10.196, 23.767], [4.51, 6.689, 23.828], [4.836, 6.524, 18.289], [5.94, 3.192, 22.288], [9.754, 3.196, 23.825], [7.314, 3.199, 23.755], [0.694, 10.197, 22.295], [9.756, 6.699, 23.819], [0.706, 6.458, 13.364], [6.571, 10.192, 20.005], [0.646, 4.995, 18.267], [3.459, 9.914, 19.397], [6.941, 1.634, 19.358], [7.296, 4.905, 19.718], [2.067, 6.699, 23.778], [4.511, 3.187, 23.823], [0.696, 3.198, 22.304], [2.203, 5.072, 19.678], [6.254, 5.038, 17.997], [10.08, 4.946, 22.01], [10.194, 6.75, 18.282], [2.103, 8.444, 21.815], [1.169, 1.27, 18.037], [8.614, 6.424, 19.386], [1.194, 3.329, 20.146], [7.351, 8.446, 21.81], [2.337, 8.392, 19.762], [10.078, 8.448, 22.004], [4.969, 1.623, 18.586], [2.106, 4.949, 21.822], [8.609, 8.447, 23.392], [3.359, 1.439, 23.4], [7.913, 8.463, 16.581], [3.047, 10.049, 16.46], [7.353, 4.954, 21.806], [5.124, 3.381, 17.267], [4.51, 10.189, 23.826], [0.926, 8.548, 17.772], [9.756, 10.197, 23.818], [8.606, 1.447, 23.389], [7.35, 1.447, 21.804], [2.616, 1.594, 13.941], [3.502, 6.694, 20.019], [10.079, 1.45, 22.005], [4.823, 1.44, 22.004], [8.918, 8.728, 18.589], [5.335, 1.671, 12.96], [4.828, 4.943, 22.013], [3.359, 8.439, 23.401], [6.111, 3.272, 20.194], [10.307, 10.251, 18.43], [8.606, 4.946, 23.392], [3.231, 0.82, 18.029], [5.941, 10.193, 22.293], [6.97, 2.364, 17.385], [3.126, 7.593, 17.874], [0.707, 9.838, 20.116], [2.103, 1.452, 21.816], [4.827, 8.44, 22.01], [6.397, 8.112, 17.907], [7.316, 6.698, 23.772], [3.384, 2.436, 16.758], [0.697, 6.697, 22.301], [5.946, 6.693, 22.298], [3.362, 4.94, 23.406], [10.31, 2.938, 18.736], [4.805, 6.704, 16.212], [6.112, 6.712, 20.12], [1.699, 7.55, 15.33], [3.408, 5.942, 14.048], [5.19, 9.082, 13.131], [0.889, 6.782, 20.05], [8.647, 3.514, 19.574], [8.609, 1.779, 15.898], [10.054, 3.079, 16.806], [8.576, 4.919, 11.482], [0.937, 9.738, 14.115], [5.925, 6.262, 13.808], [10.226, 6.209, 11.278], [0.018, 1.828, 14.497], [7.098, 1.592, 12.749], [1.009, 0.815, 13.507], [1.506, 2.894, 15.747], [9.002, 10.106, 16.397], [6.426, 7.851, 13.344], [2.366, 8.488, 16.614], [10.114, 8.173, 14.24], [9.357, 7.141, 16.429], [9.011, 1.17, 18.852], [7.613, 2.312, 14.186], [5.048, 4.231, 15.432]]}, "structure_after_r2SCAN": {"cell_angstrom": [10.5, 10.5, 29.0], "elements": "Si O O Si O O O O O O O O O O Si O O O O Si O Si O Si O O O Si O O Si O Si Si O O O O O Si O O Si Si Si Si Si O O O O O O Si Si O O O Si Si Si Si O O O O O O Si Si O O O O Hf O O Hf Hf O O Hf O O O O O Hf Hf O O Hf Hf O O Hf O O O O O Hf O O O Hf Hf Hf O O Hf O O O Hf O O O O O O O O Hf O Hf Hf Hf Hf O O O O O O O O Hf Hf Hf Hf O O O O O O O Gd O O O O Gd O Ge Ge Gd O Ge Ge Gd O O O O", "tags": "1001111100110100100000001010110110011001000101000001100100111100111110012212212222211111122211212111212122211212122211221122112121112212122211111111111111111111111111", "positions_angstrom": [[5.0, 4.985, 9.662], [6.033, 1.217, 6.209], [3.886, 8.082, 8.525], [4.948, 5.937, 15.029], [0.693, 0.92, 11.825], [2.215, 5.518, 11.386], [10.377, 0.917, 9.347], [4.49, 6.328, 10.449], [4.447, 2.524, 7.935], [1.002, 2.716, 5.172], [3.357, 3.087, 12.008], [9.72, 8.505, 12.122], [8.086, 0.843, 7.895], [1.857, 7.541, 9.82], [3.244, 1.565, 8.465], [6.092, 9.52, 7.741], [3.59, 4.115, 9.687], [9.304, 9.105, 7.944], [6.905, 5.936, 5.937], [1.547, 9.244, 5.776], [5.449, 5.414, 8.188], [9.769, 4.477, 8.405], [0.288, 3.91, 7.304], [2.596, 6.413, 5.899], [7.902, 10.51, 12.692], [10.462, 9.365, 5.497], [8.404, 9.877, 10.185], [6.982, 0.121, 6.911], [1.632, 4.966, 15.375], [6.284, 4.283, 10.314], [2.14, 1.703, 5.787], [1.054, 3.258, 10.669], [2.011, 6.236, 14.534], [4.805, 9.402, 8.712], [7.857, 9.764, 5.843], [8.741, 3.489, 9.23], [3.275, 8.131, 11.818], [8.753, 5.523, 7.714], [1.642, 5.239, 5.301], [3.84, 1.698, 12.722], [5.622, 3.816, 6.036], [9.032, 7.354, 5.88], [8.516, 5.862, 6.15], [8.362, 9.299, 11.686], [4.952, 2.414, 6.385], [0.935, 1.618, 10.394], [9.152, 8.893, 6.308], [4.192, 6.049, 5.879], [2.104, 0.169, 5.235], [2.278, 7.878, 5.194], [9.487, 4.816, 5.289], [2.486, 1.491, 9.878], [7.285, 8.057, 11.856], [5.515, 5.344, 6.552], [2.284, 7.912, 8.276], [5.111, 9.461, 10.336], [2.138, 6.531, 7.454], [2.01, 1.713, 7.423], [9.099, 10.482, 8.865], [3.019, 6.88, 10.844], [2.532, 3.946, 10.913], [7.852, 3.822, 10.589], [3.814, 0.082, 8.303], [1.738, 9.137, 7.379], [0.082, 5.407, 9.429], [7.675, 8.507, 14.704], [7.689, 2.342, 11.264], [3.54, 0.272, 11.979], [4.334, 9.374, 11.79], [0.465, 4.179, 5.714], [3.65, 2.209, 5.437], [3.887, 4.88, 18.478], [7.498, 10.446, 23.818], [2.25, 3.435, 23.836], [7.467, 8.578, 19.793], [2.25, 10.44, 23.824], [4.694, 6.932, 23.885], [4.971, 6.738, 18.378], [6.122, 3.435, 22.344], [9.938, 3.439, 23.882], [7.498, 3.442, 23.812], [0.877, 10.44, 22.352], [9.939, 6.942, 23.876], [0.854, 6.568, 13.423], [6.759, 10.428, 20.085], [0.781, 5.244, 18.331], [3.656, 10.061, 19.415], [7.116, 1.858, 19.451], [7.45, 5.148, 19.791], [2.25, 6.942, 23.834], [4.694, 3.43, 23.88], [0.88, 3.441, 22.361], [2.342, 5.315, 19.741], [6.379, 5.268, 18.095], [10.263, 5.19, 22.066], [10.331, 6.995, 18.375], [2.286, 8.688, 21.872], [1.372, 1.484, 18.096], [8.752, 6.68, 19.472], [1.332, 3.583, 20.205], [7.534, 8.689, 21.867], [2.487, 8.606, 19.833], [10.261, 8.691, 22.06], [5.128, 1.826, 18.702], [2.289, 5.192, 21.879], [8.792, 8.69, 23.449], [3.542, 1.682, 23.457], [8.042, 8.694, 16.677], [3.222, 10.188, 16.54], [7.536, 5.198, 21.863], [5.27, 3.578, 17.397], [4.693, 10.432, 23.882], [1.055, 8.788, 17.826], [9.939, 10.44, 23.875], [8.789, 1.69, 23.446], [7.533, 1.691, 21.86], [2.721, 1.651, 13.945], [3.658, 6.915, 20.11], [10.262, 1.693, 22.062], [5.006, 1.683, 22.061], [9.069, 8.979, 18.677], [5.416, 1.713, 12.952], [5.012, 5.186, 22.07], [3.542, 8.682, 23.458], [6.293, 3.505, 20.261], [10.474, 10.486, 18.499], [8.79, 5.19, 23.449], [3.426, 0.988, 18.088], [6.124, 10.436, 22.35], [7.11, 2.58, 17.484], [3.183, 7.686, 17.97], [0.882, 10.076, 20.173], [2.286, 1.695, 21.872], [5.01, 8.684, 22.067], [6.536, 8.336, 17.994], [7.499, 6.941, 23.828], [3.618, 2.559, 16.798], [0.88, 6.941, 22.358], [6.128, 6.936, 22.355], [3.545, 5.183, 23.462], [10.47, 3.18, 18.78], [4.916, 6.932, 16.306], [6.267, 6.942, 20.197], [1.794, 7.629, 15.456], [3.574, 6.148, 14.124], [5.238, 9.157, 13.133], [1.04, 7.026, 20.118], [8.806, 3.787, 19.564], [8.708, 1.978, 15.949], [10.226, 3.258, 16.851], [8.6, 4.921, 11.486], [1.113, 9.813, 14.172], [6.096, 6.395, 13.935], [10.266, 6.229, 11.326], [0.124, 1.908, 14.532], [7.183, 1.652, 12.775], [1.097, 0.886, 13.537], [1.682, 2.944, 15.794], [9.139, 10.318, 16.484], [6.523, 7.994, 13.435], [2.508, 8.631, 16.684], [10.225, 8.27, 14.317], [9.461, 7.358, 16.542], [9.192, 1.411, 18.935], [7.685, 2.435, 14.185], [5.198, 4.44, 15.577]]}, "run_times": ["melt and quench of 2 cells with the learned potential PET-MAD, 64 runs (166 atoms): 2,104 to 4,694 s each on 4 vCPUs (AMD EPYC, Intel Xeon).", "r²SCAN relaxation in VASP, 128 runs (166 atoms): 551 to 18,823 s each on 16 vCPUs (AMD EPYC, Intel Xeon).", "HSE06 single point in VASP, 4 runs (166 atoms): 1,430 to 2,333 s each on 16 vCPUs (AMD EPYC, Intel Xeon)."]}